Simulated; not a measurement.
{"formula": "Ti6GaN", "space_group": "R-3", "property": "magnetic moments under pressure", "method": {"name": "r²SCAN, from cells of slightly less and more volume with the shape and atoms relaxed, at 0 K", "program": "dft", "known_error": "In our tests of r²SCAN on three strongly magnetic metals, the net moment's fall with pressure was within 12% of the measured one in two of them, but three times too small in YFe₂, and in 29 crystals whose d ln m/d ln V was 1 or more, another meta-GGA found no magnetic order in half, and typically differed by a factor of two in the rest."}, "caution": "The crystal's structure or ground state is in some doubt; see the notes after the results.", "structure": {"cell": {"a": 7.777, "c": 6.963}, "sites": [["Ti", "18f", 0.0837, 0.2527, 0.6596], ["Ga", "3a", 0, 0, 0], ["N", "3b", 0, 0, 0.5]], "relaxed_in": "r²SCAN", "starting_structure": "a calculated one from the Alexandria database"}, "values": {"log_moment_slope_with_log_volume": 4.28, "hydrostatic_bulk_modulus_GPa": 137}, "ground_state": {"method": "r²SCAN", "program": "dft", "energy_above_hull_meV_per_atom": 66, "magnetic_order": "antiferromagnetic", "kind_of_order_is_decided_in_this_method": false}, "notes_on_the_results": {"notes": ["With 2% less and more volume (steps of 0.02 in ln V), and the shape and atoms relaxed, in the same magnetic order, the pressure changes by +2.85 and −2.63 GPa, which is a bulk modulus of 137 GPa. Each 1% of volume changes a by 0.34% and c by 0.32%.", "The integral of the spin density's size, which is 0.24 μB per atom, changes by −8.64% when squeezed and by +8.49% when stretched, so d ln m/d ln V is 4.28.", "The remaining notes are on the crystal's structure and ground state.", "The magnetic order is undecided, since the lowest states are too close to rank with confidence. DFT often gives a metal weak moments that the real one lacks, so this one's may not be real."]}, "run_times": {"this_property": ["r²SCAN relaxation in a fixed cell, 5 runs (16 atoms, 400 k-points, spin-polarised): from 20 s (1 step) to 46 s (4 steps) on 16 vCPUs (AMD EPYC), summing to 2.8 min."]}}